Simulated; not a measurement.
{"title": "HF splitting its H–F bond, from starts over In and As, on bare In₀.₅Ga₀.₅As(110)", "sort": "an etchant's dissociation", "process": "chemical etching, by neutral molecules or atoms in a vacuum, with no ions, light or solvent", "equation": "the surface + HF(g) → F (on 1 In) + H (on 1 As)", "notation": "A star marks an atom that is bound to the rest of the solid, a dot a dangling bond, and (g) one molecule or atom in the gas.", "surface": "bare In₀.₅Ga₀.₅As(110).", "molecules": ["HF, hydrogen fluoride"], "series": [{"series": "A molecule parts over two of the surface's atoms (the proton's relay: none; the surface: bare In₀.₅Ga₀.₅As(110); the atoms to which its halves are drawn: In and As)", "what_changes": "the etchant", "here": "HF"}, {"series": "A molecule parts over two of the surface's atoms (the etchant: HF; the proton's relay: none; the atoms to which its halves are drawn: a cation and As)", "what_changes": "the surface and its site", "here": "bare In₀.₅Ga₀.₅As(110); In and As"}, {"series": "A molecule parts over two of the surface's atoms (the etchant: HF; the proton's relay: none; the surface: bare In₀.₅Ga₀.₅As(110); the atoms to which its halves are drawn: In and As; the earlier steps' gas: HF)", "what_changes": "the number of earlier steps on that atom", "here": "0"}], "method": {"slab": "The slab was cut from the bulk crystal, with 5 atomic layers and a bare, relaxed back. The lowest 2 are held. For this record DFT relaxed all but the 24 held atoms of the slab's 60 (Ga₁₅In₁₅As₃₀), in a periodic cell of 10.16 by 14.35 Å at 90° (1.46 nm²) that is 22.5 Å high. The cell's sides and the held atoms' places were set beforehand, with our DFT code, another plane-wave PAW code.", "dft": "Plane-wave PAW DFT in VASP 6.6.1, with a cutoff of 500 eV, a 2×2 mesh of k-points shifted from Γ by 0.5 and 0.5 of a step, Gaussian smearing of 0.01 eV and a dipole correction. Each gas is one molecule in a box, at the same cutoff. The PAW datasets are VASP's As_GW, As_d, F_GW_new, Ga_d, H_GW and In_d, whose projectors are applied in real space on slabs. Of an element's two, the one with the d shell as valence is for its atoms in the bonds that the search named, those that leave, those bound to N, O or F before the step, and a gas's. Structures were converged on r²SCAN+rVV10's own forces, to 0.03 eV/Å unless a doubt says otherwise, by our optimiser, in which a learned potential only chooses the next point. Each energy is then a single point from a fresh start, with its total moment held at a whole number. Where a closed shell on a slab had orbitals that polarise easily, or a narrow gap, a start with opposed moments was tried too, and a triplet if that won, if the gap was narrow or, in r²SCAN+rVV10, if one atom had filled and empty levels close together. A molecule with a small gap was tried at other total moments. Other methods began from r²SCAN+rVV10's moments, and on a slab kept an open shell's total. The lowest state is given, and that search can miss a lower one. The values in HSE06-D3(BJ), rev-vdW-DF2 and RPBE are such single points on r²SCAN+rVV10's structures, and not those methods' own minima or saddles. RPBE has no dispersion term, so can put a state that dispersion binds, as it does a large adsorbed molecule, far too high. Short launches in RPBE start each run, seed its spins, and print the charges of r²SCAN+rVV10's orbitals, which they then hold still. Their energies and forces, of which VASP can warn, aren't used. HSE06's exact exchange is on VASP's coarser grid (PRECFOCK = Fast), which by an estimate puts about 1% of such cases off by 0.02 to 0.05 eV, or over 10% of a small value.", "search": "Paths were searched with the potential PET-MAD (PET-MAD-S 1.6, learned from r²SCAN without spin), with D3(BJ) added. From 3 choices of reacting atoms it relaxed 98 poses with the bonds half made, tried to climb from 4 of them to saddles, and drove the bonds from 10 other starts, and found 14 paths, repeats included. The choices were of these sorts: over two bonded atoms; over two atoms that aren't bonded. 5 of the lowest paths were then tried in DFT. The record gives one that runs downhill from the gas if there is one, and otherwise the lowest, preferring those without side reactions. Each saddle has a negative curvature in DFT, and was followed down on both sides. A lower path, or another reaction altogether, may exist. Any barrier between the gas and the path's start wasn't searched for in DFT. Beside those counts, a second search from 24 new starts, with another learned potential, offered DFT two further paths. The path that is given came from it.", "zero_point_terms": "They are harmonic, from the vibrations of 8 atoms at and around the reacting bonds, with all the others held. DFT's are from central differences of 0.03 Å, which soften the turning of an X–H, so that a free H₂'s or HF's reads up to about 200i cm⁻¹. "}, "known_errors": ["This sort of step hasn't been checked against measurements. Where 17 saddles from the same search were set against experiments, mostly for small molecules on silicon and metals, r²SCAN+rVV10's energy from the gas was off by 0.38 eV on average (70% of their mean size), and too low in 16. These checks, and any counts of repeated searches, are from calculations in our DFT code, another code. The quickest 26 of 28 steps that were searched afresh in both codes had the same sort of outcome, though in one a search found only a part of the path. Their r²SCAN+rVV10 barriers and other energies differed by a mean 0.018 eV (under 2%), and by at most 0.05 eV but for two reaction energies (0.13 and 0.28 eV), whose searches probably found different products. The other 2 weren't compared.", "In a random 44 steps with a whole barrier, a harder search from another seed moved that by a mean 0.04 eV (3%), and lowered no highest saddle by over 0.05 eV, but in two it found only a barrier 0.3 or 0.5 eV (5 or 48%) higher. Of eight with a partial or stray path, it lowered one by 1.05 eV (75% of those barriers' mean). Of 11 with no barrier, it gave a saddle in one. ", "Energies are electronic ones, extrapolated to no smearing, with no zero-point, thermal or entropy terms and no spin–orbit coupling. They hold for this slab and coverage, and the slab's size wasn't varied for this case."], "doubts": ["The alloy is modelled as ordered, with alternate cube planes of In and Ga, so that the two alternate along the face's chains."], "reacting_bonds": {"mechanism_searched": "The molecule's F is drawn towards In, but may end elsewhere. Its H is drawn towards As, but may end elsewhere.", "site_and_mechanism": "over two bonded atoms", "bonds_to_break": ["F61–H62"], "pairs_that_the_search_drew_together": ["In52–F61", "As49–H62"]}, "outcome": "One saddle was found on the path.", "values": [{"quantity": "barrier", "definition": "The energy of the saddle less that of the path's start.", "eV": {"r²SCAN+rVV10": 0.36, "HSE06-D3(BJ)": 0.46, "rev-vdW-DF2": 0.31, "RPBE": 0.36}, "agreement": "The slab's 3 methods with dispersion span 0.15 eV, or 42% of r²SCAN+rVV10's value.", "zero_point_term_to_add_eV": {"r²SCAN+rVV10": -0.12}}, {"quantity": "saddle's energy from the gas", "definition": "The energy of the saddle less that of the reactants apart. It's negative where the saddle lies below the gas's level.", "eV": {"r²SCAN+rVV10": -0.28, "HSE06-D3(BJ)": -0.09, "rev-vdW-DF2": -0.21, "RPBE": 0.1}, "agreement": "The slab's 3 methods with dispersion agree on the sign, and span 0.19 eV, or 68% of r²SCAN+rVV10's value. RPBE, without dispersion, has the opposite sign to r²SCAN+rVV10.", "zero_point_term_to_add_eV": {"r²SCAN+rVV10": -0.08}}, {"quantity": "reverse barrier", "definition": "The energy of the saddle less that of the path's end.", "eV": {"r²SCAN+rVV10": 0.26, "HSE06-D3(BJ)": 0.31, "rev-vdW-DF2": 0.22, "RPBE": 0.29}, "agreement": "The slab's 3 methods with dispersion span 0.09 eV, or 35% of r²SCAN+rVV10's value.", "zero_point_term_to_add_eV": {"r²SCAN+rVV10": -0.07}}, {"quantity": "adsorption energy", "definition": "The energy of the path's start less that of the reactants apart. It's negative where the gas binds, before it reacts. Only places near the reacting sites were searched.", "eV": {"r²SCAN+rVV10": -0.63, "HSE06-D3(BJ)": -0.55, "rev-vdW-DF2": -0.52, "RPBE": -0.26}, "agreement": "The slab's 3 methods with dispersion agree on the sign, and span 0.11 eV, or 17% of r²SCAN+rVV10's value. RPBE, without dispersion, has the same sign as r²SCAN+rVV10.", "zero_point_term_to_add_eV": {"r²SCAN+rVV10": 0.04}}, {"quantity": "reaction energy", "definition": "The energy of the path's end less that of the reactants apart. It's negative where the step releases energy. The product is the minimum in which this path ends, and may not be the lowest.", "eV": {"r²SCAN+rVV10": -0.54, "HSE06-D3(BJ)": -0.4, "rev-vdW-DF2": -0.44, "RPBE": -0.2}, "agreement": "The slab's 3 methods with dispersion agree on the sign, and span 0.14 eV, or 26% of r²SCAN+rVV10's value. RPBE, without dispersion, has the same sign as r²SCAN+rVV10.", "zero_point_term_to_add_eV": {"r²SCAN+rVV10": -0.01}}, {"quantity": "reaction energy to the lowest product found", "definition": "The energy of the same bond's splitting, to the lowest product of a separate search over sites and conformers, which a learned potential proposed and DFT relaxed. No path to that product was calculated. This case's series take this value. Its route or site: over two bonded atoms. In it In52 is bonded to F61, As49, As37 and As60; As60 is bonded to H62, Ga57, In41 and In52; F61 is bonded to In52; H62 is bonded to As60.", "eV": {"r²SCAN+rVV10": -0.67, "HSE06-D3(BJ)": -0.55, "rev-vdW-DF2": -0.55, "RPBE": -0.3}, "agreement": "The slab's 3 methods with dispersion agree on the sign, and span 0.12 eV, or 18% of r²SCAN+rVV10's value. RPBE, without dispersion, has the same sign as r²SCAN+rVV10."}], "rate_constants": {"about": "log₁₀ of rates in s⁻¹ over one saddle at one site, by harmonic transition-state theory. Each takes its method's energies, and r²SCAN+rVV10's quantum vibrations of the atoms that the zero-point terms cover, with those under 50 cm⁻¹ raised to that. The spread is that of the methods with dispersion. It isn't the whole error, since tunnelling, other paths, anharmonic motion and the other atoms' entropy are left out. None is given where a barrier is too low for the theory, or from a molecule that the method binds by under 3kT. They haven't been checked against measurements, and aren't rates of growth or etching.", "tables": [{"of": "From the gas over the saddle. It's for a free site and an ideal gas at 1 Torr, and holds while adsorbed molecules mostly desorb again. None is given where they would mostly fill the site.", "rates": [{"celsius": 250, "log10_per_second": {"r²SCAN+rVV10": null, "HSE06-D3(BJ)": 4.6, "rev-vdW-DF2": null, "RPBE": 2.8}}, {"celsius": 600, "log10_per_second": {"r²SCAN+rVV10": null, "HSE06-D3(BJ)": 4.0, "rev-vdW-DF2": 4.7, "RPBE": 2.9}}]}, {"of": "From the path's start over the saddle. The molecule can desorb instead, so this doesn't rank gases by how readily they react.", "rates": [{"celsius": 25, "log10_per_second": {"r²SCAN+rVV10": 8.2, "HSE06-D3(BJ)": 6.5, "rev-vdW-DF2": 9.0, "RPBE": 8.2}, "spread_in_decades": 2.5}, {"celsius": 250, "log10_per_second": {"r²SCAN+rVV10": 10.0, "HSE06-D3(BJ)": 9.0, "rev-vdW-DF2": 10.4, "RPBE": 9.9}, "spread_in_decades": 1.4}, {"celsius": 600, "log10_per_second": {"r²SCAN+rVV10": 11.0, "HSE06-D3(BJ)": 10.4, "rev-vdW-DF2": 11.2, "RPBE": null}, "spread_in_decades": 0.8}]}, {"of": "Backwards from the path's end over the saddle.", "rates": [{"celsius": 25, "log10_per_second": {"r²SCAN+rVV10": 9.0, "HSE06-D3(BJ)": 8.3, "rev-vdW-DF2": 9.7, "RPBE": 8.6}, "spread_in_decades": 1.4}, {"celsius": 250, "log10_per_second": {"r²SCAN+rVV10": 10.5, "HSE06-D3(BJ)": 10.1, "rev-vdW-DF2": 10.9, "RPBE": 10.3}, "spread_in_decades": 0.8}, {"celsius": 600, "log10_per_second": {"r²SCAN+rVV10": 11.4, "HSE06-D3(BJ)": 11.1, "rev-vdW-DF2": 11.6, "RPBE": 11.2}, "spread_in_decades": 0.5}]}]}, "states": {"about": "All of these are r²SCAN+rVV10's, unless a key names another method. An atom's number is its place in the cell, and a bonded neighbour is any atom within about 1.3 times the sum of the covalent radii, which at a saddle can be a mere contact. Energies count from the surface before the step, with any arriving gas far away. An imaginary wavenumber is from DFT's curvature along a direction that the optimiser's model gave, so its size is roughly a lower limit. Stiff vibrations are the harmonic ones above 1300 cm⁻¹, of the atoms around the reacting bonds alone. A slab's gap and edges are those of the whole thin slab at its k-points, surface states and underside included, so they aren't the material's own. Those points omit Γ, so they can overstate even the slab's gap, and serve only to compare states. Where a molecule has no bound empty level, its LUMO is a state of its box. The dipole is the whole cell's, and is positive where its positive end is on top. Bader's charges are from VASP's smooth valence density, in basins that critic2 found, and in tests lay up to 0.23 e from those of our DFT code (about 6% of Si's, and 10% of H's). ", "in_order": [{"state": "the surface before the step", "is": "a minimum", "bonded_neighbours_Å": {"As49": "Ga55 2.43, Ga44 2.47, In52 2.60", "In52": "As37 2.59, As49 2.60, As60 2.60"}, "bader_charges_e": {"As49": -0.62, "In52": 0.72}, "gap_eV": {"r²SCAN+rVV10": 1.63, "HSE06-D3(BJ)": 1.97}, "band_edges_from_the_vacuum_eV": {"r²SCAN+rVV10": {"highest_filled": -5.39, "lowest_empty": -3.75}, "HSE06-D3(BJ)": {"highest_filled": -5.54, "lowest_empty": -3.57}}, "dipole_e_Å": 0.0}, {"state": "the arriving gas", "is": "a molecule of HF", "lengths_Å": {"F61–H62": 0.92}, "stiff_vibrations_per_cm": [4055], "bonded_neighbours_Å": {"F61": "H62 0.92", "H62": "F61 0.92"}, "bader_charges_e": {"F61": -0.77, "H62": 0.77}, "homo_lumo_gap_eV": {"r²SCAN+rVV10": 9.72, "HSE06-D3(BJ)": 10.73}}, {"state": "the path's start", "is": "a minimum", "energy_eV": -0.63, "lengths_Å": {"F61–H62": 0.97, "In52–F61": 4.37, "As49–H62": 2.24}, "stiff_vibrations_per_cm": [3030], "bonded_neighbours_Å": {"As49": "Ga55 2.45, Ga44 2.48, In52 2.60", "In52": "As37 2.58, As60 2.59, As49 2.60", "F61": "H62 0.97, In53 2.47", "H62": "F61 0.97"}, "bader_charges_e": {"As49": -0.74, "In52": 0.72, "F61": -0.81, "H62": 0.71, "sum over the atoms from the gas": -0.1}, "gap_eV": {"r²SCAN+rVV10": 1.64, "HSE06-D3(BJ)": 1.99}, "dipole_e_Å": -0.04, "other_bonds_since_the_reactants": "In53–F61 formed"}, {"state": "the saddle", "is": "a saddle", "energy_eV": -0.28, "lengths_Å": {"F61–H62": 1.4, "In52–F61": 4.24, "As49–H62": 1.66}, "imaginary_wavenumber_per_cm": 630, "bonded_neighbours_Å": {"As49": "H62 1.66, Ga44 2.48, Ga55 2.50, In52 2.61", "In52": "As60 2.57, As37 2.58, As49 2.61", "F61": "In53 2.16", "H62": "As49 1.66"}, "bader_charges_e": {"As49": -0.58, "In52": 0.74, "F61": -0.75, "H62": 0.25, "sum over the atoms from the gas": -0.5}, "gap_eV": {"r²SCAN+rVV10": 1.63, "HSE06-D3(BJ)": 2.0}, "dipole_e_Å": -0.1, "other_bonds_since_the_reactants": "In53–F61 formed"}, {"state": "the path's end", "is": "a minimum", "energy_eV": -0.54, "lengths_Å": {"F61–H62": 2.67, "In52–F61": 4.39, "As49–H62": 1.51}, "stiff_vibrations_per_cm": [2206], "bonded_neighbours_Å": {"As49": "H62 1.51, Ga55 2.48, Ga44 2.51, In52 2.64", "In52": "As60 2.56, As37 2.58, As49 2.64", "F61": "In53 2.02", "H62": "As49 1.51"}, "bader_charges_e": {"As49": -0.31, "In52": 0.74, "F61": -0.77, "H62": -0.14, "sum over the atoms from the gas": -0.91}, "gap_eV": {"r²SCAN+rVV10": 1.61, "HSE06-D3(BJ)": 2.0}, "dipole_e_Å": -0.18, "other_bonds_since_the_reactants": "In53–F61 formed"}]}, "structures": {"about": "Positions in Å of the reacting groups and the atoms that hold them, with the vacuum along +z. The minima and saddles are r²SCAN+rVV10's. The slab is periodic in its plane, so two bonded atoms may be printed a cell apart.", "the path's start": "As37 9.33 -1.27 12.48; Ga44 10.25 3.46 12.54; As49 9.48 2.57 14.72; In52 10.49 0.22 14.24; In53 13.69 4.96 14.37; Ga55 7.09 2.64 14.19; As60 12.96 -0.12 14.98; F61 12.11 3.90 15.95; H62 11.24 3.58 15.66", "the saddle": "As37 9.34 -1.27 12.48; Ga44 10.28 3.48 12.43; As49 9.48 2.50 14.56; In52 10.57 0.15 14.25; In53 13.46 4.87 14.53; Ga55 7.01 2.71 14.25; As60 13.02 -0.11 14.99; F61 11.89 3.92 15.68; H62 10.64 3.39 15.36", "the path's end": "As37 9.34 -1.28 12.48; Ga44 10.33 3.53 12.46; As49 9.33 2.35 14.43; In52 10.61 0.04 14.30; In53 13.58 4.86 14.63; Ga55 6.88 2.64 14.20; As60 13.05 -0.12 15.02; F61 12.44 3.72 15.85; H62 9.84 3.18 15.58"}, "run_times": ["search for the step's paths with the learned potential PET-MAD and D3(BJ) (62 atoms): 546 s on 16 vCPUs (AMD EPYC).", "starts for a second search with the learned potential PET-MAD and D3(BJ) (62 atoms): 130 s on 8 vCPUs (AMD EPYC).", "searches for saddles and their ends with a learned potential, and not DFT (62 atoms): 20 s on one shared H100.", "single points on a second search's paths with the learned potential PET-MAD and D3(BJ) (62 atoms): 39 s on 4 vCPUs (AMD EPYC).", "r²SCAN+rVV10 relaxation in VASP, with the learned potential PET-MAD choosing the steps, 6 runs (60 to 62 atoms): 703 to 2,983 s each on 32 vCPUs (AMD EPYC, Intel Xeon).", "r²SCAN+rVV10 single point in VASP, after a rough start in RPBE, 9 runs (60 to 62 atoms): 1,225 to 2,126 s each on 32 vCPUs (AMD EPYC).", "r²SCAN+rVV10 relaxation of a molecule in VASP, with the learned potential PET-MAD choosing the steps (2 atoms): 112 s on 8 vCPUs (AMD EPYC).", "r²SCAN+rVV10 single point of a molecule in VASP, after a rough start in RPBE (2 atoms): 94 s on 8 vCPUs (AMD EPYC).", "r²SCAN+rVV10 search for saddles and their ends in VASP, with the learned potential PET-MAD choosing the steps (62 atoms): 14,359 s on 32 vCPUs (AMD EPYC).", "search for the lowest product with the learned potential PET-MAD and D3(BJ) (62 atoms): 120 s on 16 vCPUs (AMD EPYC).", "rev-vdW-DF2 single point in VASP, after a rough start in RPBE, 5 runs (60 to 62 atoms): 747 to 1,648 s each on 32 vCPUs (AMD EPYC).", "RPBE single point in VASP, after a rough start in RPBE, 5 runs (60 to 62 atoms): 484 to 960 s each on 32 vCPUs (AMD EPYC, Intel Xeon).", "HSE06-D3(BJ) single point in VASP, after a rough start in RPBE, 5 runs (60 to 62 atoms): 4,961 to 11,794 s each on 32 vCPUs (AMD EPYC, Intel Xeon).", "rev-vdW-DF2 single point of a molecule in VASP, after a rough start in RPBE (2 atoms): 34 s on 8 vCPUs (AMD EPYC).", "RPBE single point of a molecule in VASP, after a rough start in RPBE (2 atoms): 20 s on 8 vCPUs (AMD EPYC).", "HSE06-D3(BJ) single point of a molecule in VASP, after a rough start in RPBE (2 atoms): 30 s on 8 vCPUs (AMD EPYC).", "r²SCAN+rVV10 force constants by finite differences in VASP, 4 runs (60 to 62 atoms): 8,968 to 11,818 s each on 32 vCPUs (AMD EPYC, Intel Xeon).", "r²SCAN+rVV10 force constants by finite differences in VASP (2 atoms): 263 s on 8 vCPUs (AMD EPYC)."]}